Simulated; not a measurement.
{"formula": "BaSr2Mg2", "space_group": "Cmcm", "property": "plasma frequency and Fermi velocity", "method": {"name": "r²SCAN", "program": "The DFT code and BoltzTraP2 26.3.1", "known_error": "In our tests on 28 metals, its plasma frequencies missed the measured ones by 13% in the median and were mostly too high, most of all in the magnets Fe and FeSn, at 1.7 and 2.6 times the measured."}, "notes": ["BoltzTraP2 interpolated the bands from 858 irreducible k-points. The sums over the Fermi surface are at 300 K, without spin–orbit coupling. The plasma frequency is Drude's, unscreened. All electrons are taken to have one mean free path λ, which isn't calculated. Correlations that make electrons heavier are left out.", "These are the figures of the magnetic order that is given, and can change much with that order."], "values": {"plasma_frequency_eV": 2.26, "rms_fermi_velocity_1e5_m_per_s": 3.79, "resistivity_times_mean_free_path_1e-16_ohm_m2": 40.6, "lowest_plasma_frequency_eV": 1.01, "highest_plasma_frequency_eV": 3.3, "resistivity_times_mean_free_path_along_best_axis_1e-16_ohm_m2": 21.3, "resistivity_times_mean_free_path_along_worst_axis_1e-16_ohm_m2": 164}, "structure": {"cell": {"a": 4.253, "b": 32.308, "c": 6.241}, "sites": [["Ba", "4c", 0, 0.1429, 0.25], ["Sr", "4c", 0, 0.7725, 0.25], ["Sr", "4c", 0, 0.9549, 0.25], ["Mg", "4c", 0, 0.365, 0.25], ["Mg", "4c", 0, 0.5471, 0.25]], "relaxed_in": "r²SCAN", "starting_structure": "a calculated one from the Alexandria database"}, "ground_state": {"method": "r²SCAN", "program": "dft", "energy_above_hull_meV_per_atom": null, "magnetic_order": "antiferromagnetic"}, "notes_on_the_results": {"notes": ["The plasma frequency is 3.30 eV along a, 1.85 along c and 1.01 along b, with a root mean square of 2.26. On their own k-mesh, these sums have 0.58 states per eV and atom at the Fermi level.", "The resistivity times λ is 21.3 × 10⁻¹⁶ Ω m² along a, 47.9 along c and 164 along b, with a harmonic mean of 40.6.", "The remaining notes are on the crystal's structure and ground state.", "The spin density's absolute value adds up to 1.36 μB per formula unit, and the moments within atomic spheres, without their signs, to 0.17. Before it's relaxed, this state lies 9.2 meV per atom below the one without spin. DFT often gives a metal weak moments that the real one lacks, so this one's may not be real.", "The lowest ferrimagnetic state lies 4.4 meV per atom above this one, with the full k-points and before either is relaxed.", "The energy above the hull has no value, since the competing phases weren't searched for spins that no one atom holds, which could lower them too."]}, "run_times": {"this_property": ["r²SCAN single point with band energies, 10 runs (20 atoms, 168 k-points, spin-polarised): from 2.5 min (bands at 32 k-points) to 11 min (bands at 320 k-points) on 16 vCPUs (Intel Xeon), summing to 63 min.", "BoltzTraP2, band interpolation and Boltzmann transport, 5 runs (20 atoms): from 4 s (34 bands, 32 irreducible k-points) to 15 s (38 bands, 858 irreducible k-points) on 4 vCPUs, summing to 34 s.", "Together these used 17 vCPU-hours."]}}